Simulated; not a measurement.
{"formula": "TiNBr", "space_group": "Pmmn", "property": "point defect", "of": {"defect": "interstitial Ti"}, "method": {"name": "DD-RSH-CAM supercell at one k-point, with the atoms held where r²SCAN+rVV10 left them after a search in PBEsol, and corrected for its size", "program": "Our DFT code for the hybrid's energies, with VASP 6.6.1 for the search and the defect's orbitals, our DFT code for the band gap and the permittivities, and pydefect 0.10.1 for the correction", "known_error": "This sort of defect wasn't checked systematically, but donors' levels deeper than 0.1 eV were 0.4 eV from measured ones on average, and anion vacancies' 0.2 eV. Those checks against measurement, and any on this hybrid's levels in the notes, took its energies from VASP, and weren't repeated with our DFT code's, which are used here."}, "notes": ["Charges from +4 to +2 were calculated, in a supercell of 48 atoms whose images lie 10.3 Å apart. There, at one mean-value k-point, away from Γ, VASP relaxed nine defect structures with PBEsol, and then, with r²SCAN+rVV10, the best at each charge that the defect held. A relaxation stops, often at its first step in the second functional, once it is predicted to gain under 4 meV more in the first or 8 meV in the second, and that gain is counted. One that runs out of steps may have up to 50 meV left. The size correction (after Kumagai and Oba) uses a static permittivity of 5 to 78 by axis.", "Where Ti has a partly filled d or f shell, its levels are less sure, since its structures and spins come from semilocal functionals, and a hybrid too can misplace such a shell.", "Each charge's spin was chosen at a k-point that splits degenerate levels, and in PBEsol unless another came close there, so a higher one may be the true one. Only its likeliest places were calculated, so a lower one may have been missed. Only the nearest neighbours are listed, so longer bonds may be left out."], "caution": "Some of these results are doubtful; see the notes after them.", "structure": {"origin_choice": 2, "cell": {"a": 3.354, "b": 3.913, "c": 8.333}, "sites": [["Ti", "2a", 0.25, 0.25, 0.0903], ["N", "2b", 0.25, 0.75, 0.041], ["Br", "2b", 0.25, 0.75, 0.6718]], "relaxed_in": "r²SCAN+rVV10", "starting_structure": "a measured one from the Crystallography Open Database"}, "values": {"host_band_gap_eV": 2.19, "stable_charges": null, "transition_levels": [{"charges": "+4/+3", "above_valence_band_eV": 0.73, "below_conduction_band_eV": 1.45}, {"charges": "+3/+2", "above_valence_band_eV": null, "below_conduction_band_eV": null}, {"charges": "+2/+1", "above_valence_band_eV": null, "below_conduction_band_eV": null}, {"charges": "+1/0", "above_valence_band_eV": null, "below_conduction_band_eV": null}]}, "ground_state": {"method": "r²SCAN+rVV10", "program": "our DFT code", "energy_above_hull_meV_per_atom": 0, "magnetic_order": "none"}, "notes_on_the_results": {"notes": ["VASP then ran DD-RSH-CAM on three of the defect's structures and on the perfect cell, with the atoms held. Those are the states that were stable in r²SCAN or might become so, with any other spin that lay lowest in PBEsol but that neither of the two could hold, and the hybrid hasn't tested any other charge. The valence-band top is the perfect cell's highest level, moved by r²SCAN's step from its k-point to the true top, and the gap of 2.2 eV is DD-RSH-CAM's by our DFT code. DD-RSH-CAM's share of exact exchange falls from 100% at short range to 13% at long range, which is the inverse of the crystal's electronic permittivity, and is half way between at 0.4 Å. Where a band edge is made of d levels whose shell isn't full, DD-RSH-CAM's gap can be far too wide: by 1 to 3 eV in the monoxides from MnO to NiO (Liu et al., 2020, J. Phys.: Condens. Matter 32, 015502). In our tests it is 0.7 eV too wide in TiO₂, whose shell is empty, and in LiCoO₂, whose cobalt has no moment, it is 6.5 eV where HSE06 gives 4.2. Our DFT code then ran each of VASP's DD-RSH-CAM supercells again, with its own PAW files, starting from VASP's spins, and sought no other spin. The hybrid's energies and forces, the potentials for its size corrections and the perfect cell's levels are all our DFT code's. VASP's runs give only the shapes and heights of the defect's orbitals, which decide whether a state counts, and the atoms' shares of the spin.", "As the Fermi level rises through the gap, the defect's charge seems to go from +4 to +3, then +2, then +1, then 0. (+4/+3) lies 0.73 eV above the valence-band top and 1.45 eV below the conduction-band bottom. (+3/+2) isn't settled: at a charge of +2, a further electron may well be held like the one before it, but this method can't show by how much. (+2/+1) isn't settled: at a charge of +2, a further electron may well be held like the one before it, but this method can't show by how much. (+1/0) isn't settled: at a charge of +1, a further electron may well be held like the one before it, but this method can't show by how much. It isn't known whether the defect can turn negative.", "Counting from the valence-band top, the study from r²SCAN+rVV10's energies, in HSE06's gap of 1.6 eV, has (+4/+3) at 1.20 eV; (+3/+2) not settled; (+2/+1) not settled; (+1/0) not settled. That puts (+4/+3) 0.41 eV below HSE06's conduction-band bottom. That study's energy at a charge of +3 isn't plain r²SCAN's, whose self-interaction tends to spread a carrier. The trapped electron's energy is taken from its orbital, as calculated in the same structure without that carrier. Not all of that study's levels are settled. That study's figures are by VASP.", "At a charge of +4, it has 1 N at 1.83 Å and 4 Br at 2.56 Å. At a charge of +3, with one unpaired electron and 94% of the atoms' spin on one Ti, it has 1 N at 1.90 Å and 5 Br at 2.61 to 2.73 Å.", "At a charge of +4, DD-RSH-CAM leaves a force of 1.2 eV/Å, net of any in the perfect cell, on an atom, so that state might gain up to some tenths of an eV by relaxing. With self-interaction taken out, the study in r²SCAN traps an electron 0.41 eV from the conduction-band bottom, at a charge of +3. Methods can differ by half an eV or more on such a carrier, even on one structure.", "These further numbers aren't settled. By DD-RSH-CAM's own states, at +4, +3 and +2, (+3/+2) lies 0.43 eV inside the conduction band.", "The remaining notes are on the crystal's structure and ground state.", "At its size, the gap in r²SCAN+rVV10 is typically 20 to 40% too narrow, by our tests, and can be under half the real one."]}, "run_times": {"this_property": ["Our DFT code, r²SCAN DFPT permittivity and Born charges with their ground state (6 atoms, 210 k-points, 1,666-point k-mesh for the density and further k-points of its own for the field's response): 2.7 min on 4 vCPUs (Intel Xeon 6975P-C).", "Our DFT code, RPA@r²SCAN dielectric matrix at one q-point with its ground state (6 atoms, 4 k-points, 982 empty bands, 150 eV screening cutoff): 10 s on 16 vCPUs (Intel Xeon).", "Our DFT code, DD-RSH-CAM single point (6 atoms, 128 k-points): 26 s on 16 vCPUs (Intel Xeon).", "Our DFT code, r²SCAN single point, 2 runs (6 atoms): 5 s (336 k-points) and 7 s (80 k-points) on 4 vCPUs.", "Our DFT code, r²SCAN single point with band energies, 2 runs (6 atoms, 210 k-points): 4 s (bands at 12 k-points) and 13 s (bands at 219 k-points) on 4 vCPUs.", "Our DFT code, HSE06 single point (6 atoms, 128 k-points): 12 s on 16 vCPUs (Intel Xeon).", "Our DFT code, r²SCAN single point with band energies (6 atoms, 216 k-points, bands at 4 k-points): 7 s on 4 vCPUs (Intel Xeon).", "Our DFT code, r²SCAN DFPT Γ-point phonons, permittivity and Born charges with their ground state (6 atoms, 210 k-points, 1,666-point k-mesh for the density and further k-points of its own for the field's response): 2.3 min on 16 vCPUs (Intel Xeon).", "pydefect, finite-size charge corrections, 22 runs: 2 to 4 s each on 4 vCPUs, summing to 55 s.", "Our DFT code, DD-RSH-CAM single point of a supercell, 4 runs (1 k-point): from 95 s (48 atoms) to 3.7 min (49 atoms, spin-polarised) on 4 vCPUs (Intel Xeon), summing to 9.8 min.", "Its runs, timed or not, include those on the perfect crystal, and the semilocal search for the defect's structures."]}}